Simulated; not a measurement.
{"property": "adsorption energy", "adsorbate": "CCTBA", "adsorbate_name": "dicobalt hexacarbonyl tert-butylacetylene", "adsorbate_formula": "C12H10Co2O6", "surface": "bare β-Ga₂O₃(010)", "series": ["Adsorption of CCTBA on bare oxides, changing the oxide", "Adsorption of CCTBA on β-Ga₂O₃(010), changing how the surface is ended"], "definition": "The energy of the slab with one adsorbate, less those of the relaxed clean slab and the free adsorbate, so that a negative one means binding. It has no zero-point, thermal or spin–orbit term.", "method": "Plane-wave PAW DFT, with a dipole correction and Gaussian smearing of 0.01 eV, extrapolated to none. r²SCAN+rVV10 relaxed the slabs at a cutoff of 570 eV with the Γ point. rev-vdW-DF2, RPBE-D3, HSE06-D3 and ωB97M-V are self-consistent single points on those structures, at 510 eV (570 for ωB97M-V). D3 is the dftd3 library's, with zero damping for RPBE and Becke–Johnson damping for HSE06. The free adsorbate is in a box, at Γ, relaxed from a conformer that the learned potential OrbMol chose. The DFT code's cutoffs are the middle of a smooth edge, and its single points have its search for lower electronic states. The slab's runs have no spin, and that with the adsorbate was tested for a magnetic state.", "slab": "The slab was cut from the bulk crystal, with 6 planes, of which the lowest 2 are held. Its back is bare and relaxed. Its cell has 48 Ga and 72 O, and one adsorbate on one side, which is 0.73 per nm².", "search": "The learned potential PET-MAD with D3 and another learned potential proposed poses from 240 starts and 64 further moves. DFT took a few steps in 14 trials, and went on to relax 4. The search was for the whole molecule, and didn't look for its reactions, whose products may lie much lower. A further search with PET-MAD, from 80 more starts, let the molecule's ligands slip on its metal, and DFT's trials include its best whole poses. Starts were put in contact, so a barrier may lie between the gas and a structure here.", "known_errors": "Against 25 measured energies of small molecules on bare MgO, TiO₂ and ZnO, r²SCAN+rVV10 passed our check. It missed them by 0.12 eV on average (20% of their mean), always binding too strongly, and changes between like cases by 0.08 eV (23%). The other methods' errors in the energies were 9% in rev-vdW-DF2, 17% in RPBE-D3, 24% in HSE06-D3 and 19% in ωB97M-V. None of those adsorbates had Co, so this case counts as unchecked. In 76 adsorptions of molecules on silicon and, less often, its oxide and nitride, mostly weak ones, the mean differences from our values corrected to CCSD(T) were 8% (0.05 eV) for r²SCAN+rVV10, 10% for rev-vdW-DF2, 12% for ωB97M-V, 15% for RPBE-D3 and 17% for HSE06-D3. In 70 random cases, two searches that were at least as thorough as this one differed by over 0.05 eV in five (by up to 1.2 eV, or about 50%), and in a sixth only one of them found a minimum with the molecule whole. So a lower structure is missed in a few per cent or more. In 25 cases, 1.3 to 2 times the area moved the energy by 0.02 eV on average (1%), and 0.19 at most. In 27 cases on nine crystalline faces, a slab half as thick again moved it by 0.01 eV on average (1%) and 0.08 at most, but on rutile TiO₂(110) the thickness moved it by up to 0.3 eV (12%).", "notes": ["The energies here count from a higher, metastable form."], "adsorption_energy_eV": {"r²SCAN+rVV10": -2.28, "rev-vdW-DF2": -1.62, "RPBE-D3": -1.14, "HSE06-D3": -2.28, "ωB97M-V": -2.23}, "agreement": "The 5 functionals agree on the sign. They span 1.14 eV, or 50% of r²SCAN+rVV10's value.", "log10_of_the_desorption_rate_per_s": {"about": "Only an estimate, which takes the binding energy for the barrier. Its prefactor of 1e16 per second is assumed, and could be off by two or three powers of ten. Each 0.1 eV of error in the energy is about another, and r²SCAN+rVV10 mostly binds too strongly, so the true rate is probably higher, and may lie outside the range. A reaction may come first.", "150 °C": {"r²SCAN+rVV10": -11, "range_over_the_functionals": [-11, 2]}, "300 °C": {"r²SCAN+rVV10": -4, "range_over_the_functionals": [-4, 6]}}, "in_r²SCAN+rVV10": {"geometry": {"about": "A bond here is a distance within 0.4 Å of the sum of two covalent radii, or 0.3 Å with H.", "binding": "1 of its C is bonded to 1 O of the surface; 1 of its Co is bonded to 1 Ga of the surface; 2 of its O are each bonded to 1 Ga of the surface; 1 of its C is bonded to 1 Ga of the surface.", "bonds_to_the_surface": {"adsorbate C (which had bonds to 1 Co and 1 O) to surface O (which had bonds to 2 Ga)": {"ang": [1.34], "bond_index_ICOBI": [1.19]}, "adsorbate Co (which had bonds to 5 C and 1 Co) to surface Ga (which had bonds to 3 O)": {"ang": [2.46], "bond_index_ICOBI": [0.25]}, "adsorbate O (which had bonds to 1 C) to surface Ga (which had bonds to 3 O)": {"ang": [1.98, 2.1], "bond_index_ICOBI": [0.39, 0.29]}, "adsorbate C (which had bonds to 1 Co and 1 O) to surface Ga (which had bonds to 3 O)": {"ang": [2.3], "bond_index_ICOBI": [0.41]}}, "height_of_its_lowest_C_over_the_outermost_O_ang": 1.16, "its_most_changed_bonds_free_and_adsorbed_ang": {"Co–C": [[1.749, 1.925], [1.783, 1.721], [1.965, 2.004], [1.94, 1.969]], "C–O": [[1.143, 1.251], [1.142, 1.19], [1.142, 1.136], [1.142, 1.137]], "Co–Co": [[2.445, 2.42]]}, "largest_move_in_the_slab_but_for_H_ang": {"Ga": 0.62}, "shortest_distance_to_its_periodic_images_ang": 4.91}, "parts_of_the_energy_eV": {"straining_the_slab": 2.04, "straining_the_adsorbate": 2.1, "between_its_periodic_images_without_the_slab": -0.02, "joining_the_two_in_those_shapes": -6.4}, "rVV10's_term_within_the_whole_eV": -0.92, "bader_charges_e": {"net_on_the_adsorbate's_atoms": 0.14, "at_its_closest_bonds_before_and_after": {"surface O (which had bonds to 2 Ga)": [-1.24, -1.24], "adsorbate Co (which had bonds to 5 C and 1 Co)": [0.66, 0.6], "adsorbate O (which had bonds to 1 C)": [-1.19, -1.26], "adsorbate C (which had bonds to 1 Co and 1 O)": [1.04, 1.37]}}, "dipole_of_the_free_adsorbate_debye": 2.81, "shift_of_the_vacuum_level_on_adsorption_eV": -1.06, "other_relaxed_structures": [{"binding": "1 of its C is bonded to 1 O of the surface; 1 of its Co is bonded to 1 Ga of the surface; 2 of its O are each bonded to 1 Ga of the surface.", "closest_bonds": ["adsorbate C (which had bonds to 1 Co and 1 O) to surface O (which had bonds to 2 Ga), 1.34 Å", "adsorbate Co (which had bonds to 5 C and 1 Co) to surface Ga (which had bonds to 3 O), 2.41 Å"], "energy_from_the_same_zero_eV": -2.17}, {"binding": "1 of its C is bonded to 1 O of the surface; 1 of its O is bonded to 1 Ga of the surface; 1 of its C is bonded to 1 Ga of the surface. Within the adsorbate 1 Co–H bond formed. Within the slab 2 Ga–O bonds opened and 2 Ga–O bonds formed.", "closest_bonds": ["adsorbate C (which had bonds to 1 Co and 1 O) to surface O (which had bonds to 3 Ga), 1.29 Å", "adsorbate O (which had bonds to 1 C) to surface Ga (which had bonds to 3 O), 1.87 Å"], "energy_from_the_same_zero_eV": -2.08}], "structure": {"about": "In Å, from the slab's nearest atom, with z along the outward normal.", "cell_ang": [[11.595, 0.0, 0.0], [-2.913, 11.854, 0.0], [0.0, 0.0, 32.0]], "adsorbate": ["C -0.86 -1.92 2.71", "C 0.65 -1.84 3.03", "C 0.90 -2.57 4.36", "C 1.44 -2.53 1.93", "C 1.04 -0.40 3.19", "C 0.66 0.70 3.85", "Co 1.30 1.25 2.13", "C 2.93 1.50 1.65", "O 4.04 1.87 1.40", "C 0.87 2.98 2.40", "O 0.61 4.04 2.72", "C -0.21 0.87 0.99", "O -1.30 1.48 1.07", "Co 2.62 0.51 4.02", "C 2.53 -0.13 5.64", "O 2.48 -0.51 6.72", "C 3.96 -0.51 3.38", "O 4.82 -1.17 3.03", "C 3.28 2.11 4.47", "O 3.68 3.14 4.74", "H -1.14 -2.96 2.56", "H -1.11 -1.37 1.80", "H -1.45 -1.51 3.53", "H 0.39 -2.09 5.19", "H 0.54 -3.60 4.28", "H 1.97 -2.62 4.58", "H 1.18 -2.08 0.97", "H 2.51 -2.44 2.10", "H 1.19 -3.59 1.85", "H -0.09 1.07 4.53"], "nearest_atoms_of_the_slab": ["O 0.00 0.00 0.00", "Ga -1.34 2.86 -0.35", "Ga 4.49 2.93 -0.35", "Ga 1.88 0.53 -0.15", "O 0.14 -4.46 -0.15", "Ga 3.03 -2.55 -0.58", "O -2.64 -0.69 -0.19", "O 3.17 -0.72 -0.26", "O 0.22 3.66 -0.23", "O 2.95 3.90 -0.21", "O -1.40 1.65 -1.76", "O 3.08 -4.27 -0.17", "O 1.68 -2.37 -1.88", "Ga 0.19 -3.41 -1.63", "O 6.09 3.58 -0.14", "O 4.37 1.64 -1.67", "Ga -2.74 -2.54 -0.56", "O -2.85 3.86 -0.21", "Ga -1.27 -0.25 -1.72", "O 5.79 -0.39 -0.14", "O 1.68 1.56 -1.65", "O -2.71 -4.27 -0.15", "Ga -4.20 0.16 -0.48", "O -1.26 -2.21 -1.71", "Ga 0.21 -6.18 -0.58", "Ga 4.65 -0.30 -1.61"]}}, "orbital_levels_from_the_vacuum_eV": {"about": "A thin slab's edges differ from a thick crystal's, and may be those of either face. An empty level within 1.2 eV of the vacuum is left out.", "r²SCAN+rVV10": {"clean_slab_over_the_whole_zone": {"highest_filled": -6.41, "lowest_empty": -4.49}, "free_adsorbate": {"highest_filled": -6.08, "lowest_empty": -3.33}, "with_the_adsorbate_on_the_mesh": {"highest_filled": -5.36, "lowest_empty": -3.51, "shares_of_those_on_the_adsorbate": [0.0, 0.89]}}, "HSE06": {"clean_slab_over_the_whole_zone": {"highest_filled": -7.19, "lowest_empty": -4.08}, "free_adsorbate": {"highest_filled": -6.54, "lowest_empty": -2.63}, "with_the_adsorbate_on_the_mesh": {"highest_filled": -6.05, "lowest_empty": -2.87, "shares_of_those_on_the_adsorbate": [0.0, 0.29]}}}, "runs_below": "They are those on the slab with its adsorbate, and any that ran out of memory. The references' had like inputs, and are left out with their warnings. The first steps were stopped after six on purpose, which the DFT code can call a failure.", "run_times": ["relaxations with a learned potential, and not DFT (150 atoms): 28 s on one shared H100.", "search for poses with the learned potential PET-MAD-S 1.6.0 and D3, 2 runs (150 atoms): 1,662 to 2,140 s each on 16 vCPUs (AMD EPYC, Intel Xeon).", "r²SCAN+rVV10 first steps from several poses in the DFT code, 4 runs (150 atoms): 290 to 744 s each on 8 vCPUs (AMD EPYC).", "r²SCAN+rVV10 relaxation, 4 runs (150 atoms): 294 to 821 s each on 8 vCPUs (AMD EPYC, Intel Xeon).", "run in the DFT code that needed more memory, 4 runs: 206 to 1,083 s each on 8 vCPUs (AMD EPYC, Intel Xeon).", "r²SCAN+rVV10 single point, 3 runs (150 atoms): 372 to 858 s each on 16 vCPUs (AMD EPYC, Intel Xeon).", "rev-vdW-DF2 and RPBE single points (150 atoms): 188 s on 8 vCPUs (Intel Xeon).", "HSE06 single point (150 atoms): 981 s on 8 vCPUs (Intel Xeon).", "ωB97M-V single point (150 atoms): 2,444 s on 16 vCPUs (Intel Xeon)."]}